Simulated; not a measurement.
{"material": "VSi₂ on 6H-SiC(000-1)", "family": "contacts to silicon carbide", "design": {"semiconductor": "6H-SiC", "face": "(000-1)", "contact": "VSi2"}, "name": "VSi₂ on 6H-SiC(000-1)", "semiconductor": "6H-SiC", "semiconductor_face": "(000-1)", "contact": "VSi2", "contact_structure": "CrSi₂ type", "contact_space_group": "P6_222", "spin": "none, so any magnetic order is left out", "terminating_element": null, "segregated_element": null, "method": "Periodic cells of alternating semiconductor and contact, each with two interfaces and its own orientation of the contact, which takes the strain. The learned potential PET-MAD chose each cell's endings and arrangement. Our DFT code then relaxed all but the semiconductor's middle in r²SCAN (PAW, 480 eV). A barrier joins r²SCAN's Fermi level to the bulk's HSE06 band edges through the electrostatic potential in that middle, with spin–orbit coupling in the valence edge. It is the named face's, and the interface energy is the mean of that face's and the opposite one's. The interface energy is against the bulk semiconductor and the strained contact, whose strain energy is the learned potential's, at the chemical potentials given, which are in the middle of any range that is left free, and against the pure element for any added atoms. That with no reservoir has each cell at the potentials that favour it least, of those that the two crystals allow. A relaxation has settled once its forces are under 0.12 eV/Å and the next step promises under 0.03 eV, or once they are under 0.35 eV/Å and two steps have gained under 0.03 eV.", "check_against_measurements": {"summary": "This method failed its comparison with measurements on such contacts. Against 8 published barriers of cleanly laid or reacted contacts on bare 6H-SiC, it was 0.39 eV off (root mean square), and 0.18 eV too high on average. Seven more, on oxygen-covered 3C-SiC, were 0.71 eV too low. Over all 15, the difference between two contacts was 0.51 eV off, which is worse than the 0.41 eV of predicting none, and had the right sign in only 12 of 23 pairs that differ by 0.2 eV or more. Most compounds, and interface energies, are unchecked. The calculated gaps are 0.11 to 0.14 eV under the measured ones in Hara's thesis (Kyoto University). So these values are this method's, and aren't known to be a real contact's.", "properties": {}}, "notes": ["on this polar face the barrier is rough, as the potential's slope in the semiconductor's middle is followed in a straight line to the face", "every interface is clean and at 0 K; the search lets the outer 3 to 4 Å of each crystal mix, which for a reactive metal can take up most or all of the contact, as that may be only 11 Å thick", "the search is short and can miss the lowest arrangement, and the barriers have no image lowering or band bending", "the k-mesh is shifted to leave out the zone's centre, so states at a band's very edge aren't sampled; a negative barrier means that the Fermi level lies in the band, and its size is rough", "VASP supplied the band edges' small steps from the k-mesh to the true extrema, and the spin–orbit shift", "the search could add or remove outer atoms, so the element that meets the contact needn't be the one that usually ends this face"], "electron_barrier_eV": 1.54, "hole_barrier_eV": 1.37, "hse06_band_gap_eV": 2.91, "interface_energy_J_per_m2": 2.49, "interface_energy_with_no_reservoir_J_per_m2": 2.54, "values_are": "means over the cells", "cells_without_a_result": 0, "barrier_standard_error_eV": 0.19, "barrier_standard_error_is": "from these cells' scatter", "chemical_potentials_against_the_elements_eV": {"Si": -0.35, "C": -0.36, "V": -0.7}, "cells": [{"contact_face": "(0001)", "contact_strains_percent": [1.9, 1.9], "area_angstrom2": 73.8, "formula": "C81Si143V31", "electron_barrier_eV": 1.79, "hole_barrier_eV": 1.12, "interface_energy_J_per_m2": 2.59, "rough_electron_barrier_at_the_opposite_face_eV": 1.21, "k_mesh": [4, 4, 1], "largest_force_eV_per_angstrom": 0.063, "relaxation_settled": true, "thickest_mixed_layer_angstrom": 0.0, "contact_atoms": 93, "contact_atoms_over_3.6_angstrom_from_the_semiconductors": 72, "structure_from_the_learned_potential": {"lattice_angstrom": [[9.23, 0.0, 0.0], [4.615, 7.993, 0.0], [-2.047, -1.571, 39.582]], "species": ["Si", "Si", "V", "Si", "V", "Si", "Si", "Si", "V", "Si", "Si", "V", "V", "V", "V", "Si", "Si", "Si", "Si", "Si", "Si", "Si", "Si", "V", "Si", "Si", "Si", "Si", "Si", "Si", "Si", "Si", "Si", "C", "C", "C", "C", "C", "C", "C", "C", "C", "Si", "Si", "Si", "Si", "Si", "Si", "Si", "Si", "Si", "C", "C", "C", "C", "C", "C", "C", "C", "C", "Si", "Si", "Si", "Si", "Si", "Si", "Si", "Si", "Si", "C", "C", "C", "C", "C", "C", "C", "C", "C", "Si", "Si", "Si", "Si", "Si", "Si", "Si", "Si", "Si", "C", "C", "C", "C", "C", "C", "C", "C", "C", "Si", "Si", "Si", "Si", "Si", "Si", "Si", "Si", "Si", "C", "C", "C", "C", "C", "C", "C", "C", "C", "Si", "Si", "Si", "Si", "Si", "Si", "Si", "Si", "Si", "C", "C", "C", "C", "C", "C", "C", "C", "C", "Si", "Si", "Si", "Si", "Si", "Si", "Si", "Si", "Si", "C", "C", "C", "C", "C", "C", "C", "C", "C", "Si", "Si", "Si", "Si", "Si", "Si", "Si", "Si", "Si", "C", "C", "C", "C", "C", "C", "C", "C", "C", "Si", "Si", "Si", "Si", "Si", "Si", "Si", "Si", "Si", "C", "C", "C", "C", "C", "C", "C", "C", "C", "Si", "Si", "Si", "Si", "Si", "Si", "V", "V", "V", "V", "Si", "V", "Si", "Si", "V", "Si", "V", "Si", "Si", "Si", "Si", "Si", "Si", "Si", "Si", "V", "V", "V", "V", "Si", "Si", "Si", "Si", "Si", "Si", "Si", "Si", "Si", "Si", "Si", "Si", "V", "V", "V", "V", "Si", "Si", "Si", "Si", "V", "V", "V", "V", "Si", "Si", "Si", "Si", "Si", "Si", "Si", "Si", "V", "V", "V", "V", "Si", "Si", "Si", "Si"], "cartesian_positions_angstrom": [[7.774, 1.452, -14.882], [5.368, 2.79, -14.882], [7.705, 4.121, -14.894], [7.693, 6.767, -14.854], [5.446, 0.116, -14.862], [3.129, 1.46, -14.838], [10.079, 5.464, -14.835], [10.02, 2.774, -14.841], [0.809, 0.117, -14.802], [5.434, 5.48, -14.785], [12.342, 6.752, -14.757], [3.107, 4.124, -14.779], [6.532, 2.065, -12.945], [8.885, 6.152, -12.851], [1.978, 2.107, -12.786], [8.83, 3.478, -12.813], [6.634, 4.74, -12.741], [4.241, 0.781, -12.76], [6.61, 7.451, -12.722], [8.848, 0.852, -12.707], [4.335, 3.439, -12.702], [11.18, 7.462, -12.683], [11.118, 4.787, -12.67], [4.317, 6.139, -12.581], [6.178, 1.793, -10.481], [9.25, 7.105, -10.443], [7.684, 4.465, -10.43], [12.247, 7.123, -10.405], [3.044, 1.805, -10.407], [4.588, 4.391, -10.392], [9.27, 1.733, -10.391], [6.166, 7.131, -10.379], [10.808, 4.441, -10.35], [4.595, 6.214, -9.888], [9.234, 3.543, -9.819], [4.618, 0.907, -9.818], [7.698, 6.228, -9.769], [6.158, 3.566, -9.77], [7.697, 0.892, -9.76], [1.549, 0.881, -9.702], [10.759, 6.216, -9.718], [3.074, 3.549, -9.683], [4.618, 0.895, -7.908], [4.604, 6.216, -7.904], [6.156, 3.556, -7.882], [7.696, 6.224, -7.876], [7.693, 0.892, -7.876], [9.226, 3.55, -7.887], [10.764, 6.22, -7.852], [1.545, 0.885, -7.837], [3.079, 3.551, -7.828], [6.146, 5.338, -7.271], [4.611, 7.983, -7.256], [7.693, 2.668, -7.254], [6.15, 0.009, -7.254], [9.225, 5.322, -7.249], [7.705, 7.996, -7.245], [3.081, 5.337, -7.243], [4.624, 2.661, -7.245], [10.759, 2.667, -7.234], [-0.001, -0.005, -5.353], [1.534, 2.666, -5.344], [3.081, 5.334, -5.347], [3.085, 0.001, -5.351], [4.621, 2.661, -5.352], [6.151, 5.333, -5.361], [6.152, 0.004, -5.357], [7.694, 2.667, -5.355], [9.228, 5.326, -5.352], [7.693, 0.889, -4.724], [9.229, 3.553, -4.715], [10.768, 6.218, -4.724], [1.539, 0.885, -4.723], [3.078, 3.553, -4.722], [4.617, 6.217, -4.717], [4.618, 0.889, -4.716], [6.156, 3.556, -4.725], [7.69, 6.216, -4.724], [7.692, 0.888, -2.831], [9.23, 3.553, -2.831], [10.768, 6.217, -2.831], [1.538, 0.888, -2.831], [3.077, 3.553, -2.831], [4.615, 6.217, -2.831], [4.615, 0.888, -2.831], [6.153, 3.553, -2.831], [7.692, 6.217, -2.831], [6.153, 1.776, -2.204], [7.692, 4.441, -2.204], [9.23, 7.105, -2.204], [9.23, 1.776, -2.204], [10.768, 4.441, -2.204], [12.307, 7.105, -2.204], [3.077, 1.776, -2.204], [4.615, 4.441, -2.204], [6.153, 7.105, -2.204], [6.153, 1.776, -0.317], [7.692, 4.441, -0.317], [9.23, 7.105, -0.317], [9.23, 1.776, -0.317], [10.768, 4.441, -0.317], [12.307, 7.105, -0.317], [3.077, 1.776, -0.317], [4.615, 4.441, -0.317], [6.153, 7.105, -0.317], [0.0, 0.0, 0.307], [1.538, 2.664, 0.307], [3.077, 5.329, 0.307], [3.077, 0.0, 0.307], [4.615, 2.664, 0.307], [6.153, 5.329, 0.307], [6.153, 0.0, 0.307], [7.692, 2.664, 0.307], [9.23, 5.329, 0.307], [0.0, 0.0, 2.2], [1.538, 2.664, 2.2], [3.077, 5.329, 2.2], [3.077, 0.0, 2.2], [4.615, 2.664, 2.2], [6.153, 5.329, 2.2], [6.153, 0.0, 2.2], [7.692, 2.664, 2.2], [9.23, 5.329, 2.2], [6.153, 1.776, 2.831], [7.692, 4.441, 2.831], [9.23, 7.105, 2.831], [9.23, 1.776, 2.831], [10.768, 4.441, 2.831], [12.307, 7.105, 2.831], [3.077, 1.776, 2.831], [4.615, 4.441, 2.831], [6.153, 7.105, 2.831], [6.154, 1.773, 4.718], [7.691, 4.44, 4.716], [9.232, 7.101, 4.722], [9.23, 1.775, 4.719], [10.767, 4.44, 4.72], [12.309, 7.102, 4.722], [3.076, 1.776, 4.726], [4.612, 4.44, 4.723], [6.152, 7.105, 4.725], [7.694, 0.883, 5.344], [9.229, 3.552, 5.342], [10.775, 6.214, 5.354], [1.534, 0.891, 5.35], [3.069, 3.556, 5.356], [4.614, 6.213, 5.358], [4.619, 0.883, 5.343], [6.153, 3.551, 5.335], [7.692, 6.212, 5.342], [6.148, 3.553, 7.22], [9.229, 3.552, 7.232], [7.699, 0.875, 7.233], [4.617, 0.879, 7.233], [7.69, 6.211, 7.234], [10.785, 6.211, 7.249], [1.53, 0.892, 7.246], [3.06, 3.56, 7.253], [4.618, 6.209, 7.258], [4.605, 2.667, 7.818], [3.069, -0.004, 7.821], [7.686, 2.656, 7.83], [9.242, 5.33, 7.852], [6.155, 5.317, 7.865], [10.784, 7.982, 7.873], [4.615, 7.983, 7.878], [10.75, 2.671, 7.888], [3.086, 5.331, 7.925], [4.605, 2.675, 9.694], [7.668, 7.978, 9.717], [7.655, 2.662, 9.711], [9.226, 5.344, 9.747], [10.8, 7.982, 9.776], [6.18, 5.293, 9.782], [4.65, 7.986, 9.791], [10.727, 2.66, 9.816], [3.106, 5.33, 9.862], [4.626, 0.881, 10.224], [7.707, 6.217, 10.339], [6.127, 3.513, 10.361], [1.551, 0.89, 10.384], [3.062, 3.541, 10.385], [9.162, 3.582, 10.388], [7.721, 0.89, 10.394], [10.778, 6.209, 10.454], [4.661, 6.21, 10.465], [4.308, 0.969, 12.036], [8.389, 3.784, 12.158], [3.102, 3.135, 12.243], [7.971, 1.322, 12.239], [5.338, 6.454, 12.254], [10.457, 6.092, 12.345], [7.864, 6.481, 12.375], [5.933, 2.948, 12.381], [1.901, 0.65, 12.413], [6.814, 4.576, 14.175], [11.492, 7.221, 14.217], [9.165, 0.499, 14.274], [9.23, 3.151, 14.249], [4.402, 5.879, 14.308], [11.444, 4.574, 14.357], [4.488, 3.353, 14.3], [4.574, 0.484, 14.338], [6.823, 1.798, 14.326], [2.191, 1.985, 14.362], [9.14, 5.796, 14.363], [6.808, 7.235, 14.4], [10.236, 3.91, 16.392], [12.571, 7.884, 16.39], [5.678, 3.902, 16.381], [7.992, 7.886, 16.409], [7.985, 2.552, 16.38], [10.291, 6.547, 16.4], [3.391, 2.557, 16.397], [5.656, 6.539, 16.407], [1.07, 1.187, 16.4], [3.389, 5.191, 16.428], [5.704, 1.206, 16.411], [7.959, 5.183, 16.402], [7.963, 1.197, 18.477], [10.272, 5.196, 18.484], [3.34, 1.206, 18.482], [5.642, 5.192, 18.485], [3.388, 3.89, 18.493], [5.704, 7.892, 18.487], [8.021, 3.886, 18.484], [10.324, 7.886, 18.487], [10.295, 2.548, 18.477], [12.599, 6.546, 18.49], [5.681, 2.548, 18.488], [7.985, 6.544, 18.49], [9.15, 3.242, 20.577], [11.448, 7.237, 20.576], [4.523, 3.239, 20.569], [6.828, 7.238, 20.569], [11.445, 4.544, 20.58], [9.14, 0.549, 20.57], [6.833, 4.544, 20.558], [4.523, 0.548, 20.558], [2.213, 1.85, 20.574], [4.519, 5.847, 20.577], [6.84, 1.851, 20.565], [9.142, 5.844, 20.572], [10.265, 3.899, 22.685], [12.579, 7.884, 22.66], [5.658, 3.906, 22.636], [7.967, 7.885, 22.639], [7.989, 2.546, 22.656], [10.298, 6.525, 22.661], [3.36, 2.557, 22.656], [5.676, 6.55, 22.655], [1.086, 1.211, 22.669], [3.393, 5.192, 22.675], [5.696, 1.194, 22.632], [8.008, 5.188, 22.65]]}, "structure_relaxed_in_r2scan": {"lattice_angstrom": [[9.23, 0.0, 0.0], [4.615, 7.993, 0.0], [-2.061, -1.6, 39.647]], "species": ["Si", "Si", "V", "Si", "V", "Si", "Si", "Si", "V", "Si", "Si", "V", "V", "V", "V", "Si", "Si", "Si", "Si", "Si", "Si", "Si", "Si", "V", "Si", "Si", "Si", "Si", "Si", "Si", "Si", "Si", "Si", "C", "C", "C", "C", "C", "C", "C", "C", "C", "Si", "Si", "Si", "Si", "Si", "Si", "Si", "Si", "Si", "C", "C", "C", "C", "C", "C", "C", "C", "C", "Si", "Si", "Si", "Si", "Si", "Si", "Si", "Si", "Si", "C", "C", "C", "C", "C", "C", "C", "C", "C", "Si", "Si", "Si", "Si", "Si", "Si", "Si", "Si", "Si", "C", "C", "C", "C", "C", "C", "C", "C", "C", "Si", "Si", "Si", "Si", "Si", "Si", "Si", "Si", "Si", "C", "C", "C", "C", "C", "C", "C", "C", "C", "Si", "Si", "Si", "Si", "Si", "Si", "Si", "Si", "Si", "C", "C", "C", "C", "C", "C", "C", "C", "C", "Si", "Si", "Si", "Si", "Si", "Si", "Si", "Si", "Si", "C", "C", "C", "C", "C", "C", "C", "C", "C", "Si", "Si", "Si", "Si", "Si", "Si", "Si", "Si", "Si", "C", "C", "C", "C", "C", "C", "C", "C", "C", "Si", "Si", "Si", "Si", "Si", "Si", "Si", "Si", "Si", "C", "C", "C", "C", "C", "C", "C", "C", "C", "Si", "Si", "Si", "Si", "Si", "Si", "V", "V", "V", "V", "Si", "V", "Si", "Si", "V", "Si", "V", "Si", "Si", "Si", "Si", "Si", "Si", "Si", "Si", "V", "V", "V", "V", "Si", "Si", "Si", "Si", "Si", "Si", "Si", "Si", "Si", "Si", "Si", "Si", "V", "V", "V", "V", "Si", "Si", "Si", "Si", "V", "V", "V", "V", "Si", "Si", "Si", "Si", "Si", "Si", "Si", "Si", "V", "V", "V", "V", "Si", "Si", "Si", "Si"], "cartesian_positions_angstrom": [[7.802, 1.481, -14.906], [5.396, 2.821, -14.898], [7.716, 4.145, -14.947], [7.691, 6.79, -14.878], [5.47, 0.152, -14.875], [3.172, 1.488, -14.898], [10.104, 5.499, -14.858], [10.028, 2.816, -14.888], [0.845, 0.177, -14.801], [5.45, 5.515, -14.802], [12.34, 6.781, -14.759], [3.112, 4.127, -14.773], [6.592, 2.126, -12.952], [8.88, 6.16, -12.886], [2.022, 2.106, -12.857], [8.848, 3.529, -12.865], [6.677, 4.745, -12.767], [4.214, 0.78, -12.816], [6.641, 7.492, -12.702], [8.871, 0.89, -12.677], [4.387, 3.45, -12.686], [11.199, 7.519, -12.655], [11.128, 4.813, -12.64], [4.298, 6.166, -12.569], [6.174, 1.784, -10.488], [9.262, 7.107, -10.449], [7.674, 4.428, -10.447], [12.25, 7.114, -10.376], [3.005, 1.808, -10.434], [4.571, 4.377, -10.376], [9.268, 1.703, -10.391], [6.166, 7.129, -10.379], [10.814, 4.441, -10.344], [4.599, 6.201, -9.869], [9.233, 3.527, -9.831], [4.602, 0.905, -9.827], [7.697, 6.205, -9.8], [6.144, 3.559, -9.765], [7.69, 0.882, -9.747], [1.539, 0.86, -9.683], [10.757, 6.21, -9.708], [3.066, 3.541, -9.67], [4.609, 0.892, -7.912], [4.603, 6.211, -7.887], [6.146, 3.551, -7.881], [7.696, 6.214, -7.886], [7.684, 0.883, -7.871], [9.225, 3.539, -7.893], [10.763, 6.218, -7.847], [1.54, 0.876, -7.83], [3.074, 3.544, -7.823], [6.147, 5.333, -7.268], [4.604, 7.978, -7.246], [7.688, 2.663, -7.258], [6.141, 0.004, -7.25], [9.223, 5.315, -7.256], [7.702, 7.985, -7.247], [3.077, 5.332, -7.236], [4.618, 2.656, -7.241], [10.756, 2.658, -7.231], [-0.006, -0.009, -5.348], [1.53, 2.663, -5.343], [3.078, 5.332, -5.343], [3.083, -0.004, -5.352], [4.617, 2.658, -5.35], [6.15, 5.331, -5.358], [6.146, 0.003, -5.354], [7.691, 2.664, -5.357], [9.225, 5.322, -5.354], [7.689, 0.888, -4.724], [9.226, 3.551, -4.718], [10.764, 6.217, -4.725], [1.537, 0.883, -4.724], [3.076, 3.55, -4.722], [4.616, 6.214, -4.716], [4.614, 0.887, -4.716], [6.153, 3.554, -4.726], [7.69, 6.213, -4.724], [7.692, 0.888, -2.831], [9.23, 3.553, -2.831], [10.768, 6.217, -2.831], [1.538, 0.888, -2.831], [3.077, 3.553, -2.831], [4.615, 6.217, -2.831], [4.615, 0.888, -2.831], [6.153, 3.553, -2.831], [7.692, 6.217, -2.831], [6.153, 1.776, -2.204], [7.692, 4.441, -2.204], [9.23, 7.105, -2.204], [9.23, 1.776, -2.204], [10.768, 4.441, -2.204], [12.307, 7.105, -2.204], [3.077, 1.776, -2.204], [4.615, 4.441, -2.204], [6.153, 7.105, -2.204], [6.153, 1.776, -0.317], [7.692, 4.441, -0.317], [9.23, 7.105, -0.317], [9.23, 1.776, -0.317], [10.768, 4.441, -0.317], [12.307, 7.105, -0.317], [3.077, 1.776, -0.317], [4.615, 4.441, -0.317], [6.153, 7.105, -0.317], [0.0, 0.0, 0.307], [1.538, 2.664, 0.307], [3.077, 5.329, 0.307], [3.077, 0.0, 0.307], [4.615, 2.664, 0.307], [6.153, 5.329, 0.307], [6.153, 0.0, 0.307], [7.692, 2.664, 0.307], [9.23, 5.329, 0.307], [0.0, 0.0, 2.2], [1.538, 2.664, 2.2], [3.077, 5.329, 2.2], [3.077, 0.0, 2.2], [4.615, 2.664, 2.2], [6.153, 5.329, 2.2], [6.153, 0.0, 2.2], [7.692, 2.664, 2.2], [9.23, 5.329, 2.2], [6.153, 1.776, 2.831], [7.692, 4.441, 2.831], [9.23, 7.105, 2.831], [9.23, 1.776, 2.831], [10.768, 4.441, 2.831], [12.307, 7.105, 2.831], [3.077, 1.776, 2.831], [4.615, 4.441, 2.831], [6.153, 7.105, 2.831], [6.154, 1.773, 4.72], [7.69, 4.44, 4.715], [9.231, 7.102, 4.722], [9.228, 1.776, 4.719], [10.766, 4.441, 4.719], [12.307, 7.103, 4.721], [3.074, 1.777, 4.726], [4.61, 4.442, 4.722], [6.151, 7.105, 4.724], [7.692, 0.883, 5.347], [9.227, 3.553, 5.339], [10.773, 6.216, 5.351], [1.531, 0.89, 5.347], [3.068, 3.558, 5.352], [4.611, 6.216, 5.354], [4.618, 0.883, 5.343], [6.151, 3.553, 5.333], [7.69, 6.213, 5.339], [6.143, 3.554, 7.217], [9.227, 3.553, 7.227], [7.694, 0.875, 7.238], [4.613, 0.878, 7.234], [7.686, 6.216, 7.227], [10.782, 6.215, 7.245], [1.528, 0.892, 7.241], [3.06, 3.561, 7.247], [4.614, 6.213, 7.252], [4.601, 2.667, 7.814], [3.063, -0.003, 7.823], [7.684, 2.657, 7.828], [9.238, 5.331, 7.841], [6.15, 5.322, 7.86], [10.78, 7.982, 7.882], [4.612, 7.984, 7.883], [10.748, 2.671, 7.878], [3.083, 5.335, 7.911], [4.613, 2.678, 9.689], [7.661, 7.98, 9.716], [7.649, 2.669, 9.707], [9.218, 5.35, 9.728], [10.79, 7.983, 9.793], [6.172, 5.304, 9.77], [4.648, 7.988, 9.796], [10.729, 2.663, 9.796], [3.103, 5.334, 9.839], [4.616, 0.877, 10.226], [7.703, 6.218, 10.335], [6.127, 3.525, 10.351], [1.546, 0.898, 10.39], [3.06, 3.549, 10.358], [9.165, 3.585, 10.372], [7.713, 0.898, 10.408], [10.772, 6.202, 10.451], [4.653, 6.211, 10.471], [4.299, 1.089, 12.031], [8.403, 3.86, 12.129], [3.131, 3.197, 12.208], [8.002, 1.356, 12.233], [5.343, 6.438, 12.256], [10.468, 5.901, 12.313], [7.847, 6.518, 12.383], [5.974, 2.918, 12.384], [1.932, 0.647, 12.43], [6.844, 4.589, 14.142], [11.449, 7.2, 14.203], [9.181, 0.507, 14.248], [9.204, 3.178, 14.26], [4.418, 5.876, 14.318], [11.444, 4.556, 14.293], [4.526, 3.338, 14.278], [4.562, 0.51, 14.36], [6.825, 1.771, 14.31], [2.216, 1.991, 14.361], [9.172, 5.843, 14.359], [6.806, 7.226, 14.404], [10.253, 3.92, 16.39], [12.582, 7.889, 16.369], [5.68, 3.905, 16.382], [7.992, 7.882, 16.421], [7.997, 2.548, 16.387], [10.288, 6.564, 16.412], [3.409, 2.556, 16.414], [5.652, 6.54, 16.416], [1.064, 1.195, 16.41], [3.393, 5.178, 16.426], [5.728, 1.208, 16.415], [7.974, 5.187, 16.396], [7.964, 1.195, 18.48], [10.268, 5.196, 18.499], [3.343, 1.202, 18.5], [5.648, 5.189, 18.498], [3.405, 3.899, 18.506], [5.714, 7.894, 18.498], [8.025, 3.896, 18.494], [10.336, 7.893, 18.503], [10.304, 2.554, 18.49], [12.606, 6.548, 18.499], [5.682, 2.554, 18.496], [7.99, 6.543, 18.501], [9.156, 3.258, 20.595], [11.452, 7.244, 20.595], [4.532, 3.251, 20.589], [6.84, 7.254, 20.588], [11.452, 4.547, 20.599], [9.145, 0.552, 20.586], [6.842, 4.547, 20.589], [4.527, 0.549, 20.583], [2.221, 1.847, 20.591], [4.522, 5.841, 20.594], [6.844, 1.845, 20.578], [9.145, 5.839, 20.594], [10.275, 3.9, 22.73], [12.58, 7.884, 22.696], [5.658, 3.913, 22.667], [7.97, 7.894, 22.679], [7.99, 2.556, 22.676], [10.302, 6.519, 22.693], [3.374, 2.567, 22.686], [5.684, 6.548, 22.678], [1.095, 1.226, 22.695], [3.392, 5.195, 22.714], [5.711, 1.186, 22.661], [8.018, 5.19, 22.688]]}}, {"contact_face": "(0001)", "contact_strains_percent": [3.7, 3.7], "area_angstrom2": 57.4, "formula": "C63Si110V23", "electron_barrier_eV": 1.66, "hole_barrier_eV": 1.25, "interface_energy_J_per_m2": 2.39, "rough_electron_barrier_at_the_opposite_face_eV": 1.05, "k_mesh": [4, 4, 1], "largest_force_eV_per_angstrom": 0.12, "relaxation_settled": true, "thickest_mixed_layer_angstrom": 0.0, "contact_atoms": 70, "contact_atoms_over_3.6_angstrom_from_the_semiconductors": 54, "structure_from_the_learned_potential": {"lattice_angstrom": [[-7.692, -2.664, 0.0], [-1.538, -7.993, 0.0], [-0.675, -2.367, 39.449]], "species": ["Si", "Si", "V", "V", "Si", "Si", "Si", "Si", "V", "V", "V", "Si", "Si", "Si", "Si", "Si", "Si", "V", "Si", "Si", "Si", "Si", "Si", "Si", "Si", "C", "C", "C", "C", "C", "C", "C", "Si", "Si", "Si", "Si", "Si", "Si", "Si", "C", "C", "C", "C", "C", "C", "C", "Si", "Si", "Si", "Si", "Si", "Si", "Si", "C", "C", "C", "C", "C", "C", "C", "Si", "Si", "Si", "Si", "Si", "Si", "Si", "C", "C", "C", "C", "C", "C", "C", "Si", "Si", "Si", "Si", "Si", "Si", "Si", "C", "C", "C", "C", "C", "C", "C", "Si", "Si", "Si", "Si", "Si", "Si", "Si", "C", "C", "C", "C", "C", "C", "C", "Si", "Si", "Si", "Si", "Si", "Si", "Si", "C", "C", "C", "C", "C", "C", "C", "Si", "Si", "Si", "Si", "Si", "Si", "Si", "C", "C", "C", "C", "C", "C", "C", "Si", "Si", "Si", "Si", "Si", "Si", "Si", "C", "C", "C", "C", "C", "C", "C", "Si", "Si", "Si", "Si", "Si", "V", "V", "V", "V", "Si", "Si", "Si", "Si", "V", "Si", "Si", "V", "V", "V", "Si", "Si", "Si", "Si", "Si", "Si", "Si", "Si", "Si", "V", "V", "V", "Si", "Si", "Si", "Si", "Si", "Si", "Si", "Si", "Si", "V", "V", "V", "V", "V", "V", "Si", "Si", "Si", "Si", "Si", "Si"], "cartesian_positions_angstrom": [[-4.818, -7.589, -14.858], [-4.327, -4.809, -14.854], [-6.876, -5.751, -14.81], [-2.266, -6.667, -14.807], [-1.254, -1.328, -14.766], [-1.729, -4.024, -14.772], [-7.431, -8.424, -14.743], [-6.347, -3.077, -14.732], [-3.809, -2.201, -14.757], [-4.587, -6.206, -12.944], [-1.465, -2.671, -12.756], [-5.213, -8.735, -12.716], [-2.051, -5.419, -12.707], [-6.501, -4.438, -12.694], [-3.957, -3.603, -12.702], [-7.156, -6.994, -12.703], [-2.6, -8.029, -12.698], [-7.686, -9.765, -12.582], [-4.613, -6.217, -10.467], [-1.591, -6.197, -10.41], [-6.155, -3.603, -10.4], [-6.109, -8.861, -10.4], [-7.712, -6.213, -10.389], [-3.075, -3.509, -10.383], [-1.511, -0.911, -10.376], [-7.694, -9.771, -9.904], [-4.606, -4.44, -9.76], [-6.156, -7.099, -9.76], [-1.554, -4.431, -9.756], [-3.086, -7.115, -9.753], [-3.062, -1.758, -9.724], [-7.685, -4.45, -9.724], [-7.693, -9.768, -7.914], [-4.612, -4.441, -7.876], [-6.151, -7.101, -7.876], [-3.08, -7.105, -7.871], [-1.546, -4.439, -7.865], [-3.072, -1.766, -7.845], [-7.686, -4.444, -7.846], [-7.693, -7.999, -7.269], [-4.623, -2.658, -7.266], [-9.222, -10.651, -7.262], [-3.079, -5.328, -7.246], [-6.147, -5.331, -7.242], [-4.615, -7.986, -7.238], [-1.537, -2.665, -7.235], [-7.69, -7.997, -5.358], [-6.15, -5.329, -5.349], [-4.619, -2.662, -5.357], [-4.614, -7.99, -5.347], [-3.076, -5.328, -5.352], [-1.537, -2.665, -5.344], [0.005, 0.005, -5.354], [-1.536, -4.443, -4.722], [-7.69, -4.438, -4.722], [-7.69, -9.769, -4.721], [-6.155, -7.106, -4.721], [-4.614, -4.439, -4.722], [-3.079, -1.777, -4.722], [-3.074, -7.104, -4.721], [-1.538, -4.441, -2.831], [-7.692, -4.441, -2.831], [-7.692, -9.77, -2.831], [-6.153, -7.105, -2.831], [-4.615, -4.441, -2.831], [-3.077, -1.776, -2.831], [-3.077, -7.105, -2.831], [-3.077, -3.553, -2.204], [-1.538, -0.888, -2.204], [-1.538, -6.217, -2.204], [-7.692, -6.217, -2.204], [-6.153, -3.553, -2.204], [-6.153, -8.882, -2.204], [-4.615, -6.217, -2.204], [-3.077, -3.553, -0.317], [-1.538, -0.888, -0.317], [-1.538, -6.217, -0.317], [-7.692, -6.217, -0.317], [-6.153, -3.553, -0.317], [-6.153, -8.882, -0.317], [-4.615, -6.217, -0.317], [-7.692, -7.993, 0.307], [-6.153, -5.329, 0.307], [-4.615, -2.664, 0.307], [-4.615, -7.993, 0.307], [-3.077, -5.329, 0.307], [-1.538, -2.664, 0.307], [0.0, 0.0, 0.307], [-7.692, -7.993, 2.2], [-6.153, -5.329, 2.2], [-4.615, -2.664, 2.2], [-4.615, -7.993, 2.2], [-3.077, -5.329, 2.2], [-1.538, -2.664, 2.2], [0.0, 0.0, 2.2], [-3.077, -3.553, 2.831], [-1.538, -0.888, 2.831], [-1.538, -6.217, 2.831], [-7.692, -6.217, 2.831], [-6.153, -3.553, 2.831], [-6.153, -8.882, 2.831], [-4.615, -6.217, 2.831], [-3.074, -3.556, 4.72], [-1.537, -0.889, 4.717], [-1.54, -6.22, 4.719], [-7.69, -6.218, 4.723], [-6.152, -3.553, 4.72], [-6.157, -8.882, 4.721], [-4.617, -6.223, 4.723], [-1.534, -4.446, 5.349], [-7.69, -4.438, 5.346], [-7.697, -9.769, 5.351], [-6.157, -7.11, 5.358], [-4.614, -4.445, 5.341], [-3.078, -1.775, 5.337], [-3.076, -7.11, 5.349], [-3.079, -1.77, 7.221], [-7.689, -4.44, 7.235], [-4.616, -4.451, 7.231], [-3.075, -7.11, 7.242], [-1.531, -4.454, 7.24], [-7.701, -9.768, 7.244], [-6.158, -7.114, 7.258], [-4.62, -2.664, 7.822], [-1.542, -2.668, 7.827], [-6.157, -5.334, 7.853], [-3.072, -5.337, 7.854], [-4.609, -7.992, 7.872], [-1.54, -7.995, 7.89], [-7.692, -8.007, 7.909], [-1.548, -2.661, 9.699], [-4.612, -2.689, 9.698], [-3.083, -5.324, 9.755], [-6.137, -5.336, 9.762], [-4.622, -7.983, 9.784], [-1.543, -7.998, 9.806], [-7.675, -8.001, 9.846], [-3.085, -1.775, 10.316], [-4.609, -4.433, 10.33], [-7.717, -4.451, 10.345], [-1.542, -4.426, 10.363], [-6.146, -7.104, 10.42], [-3.064, -7.102, 10.423], [-7.68, -9.811, 10.44], [-7.584, -4.881, 12.171], [-3.29, -2.089, 12.176], [-1.784, -4.066, 12.207], [-5.758, -2.367, 12.238], [-3.433, -6.761, 12.274], [-5.949, -6.679, 12.409], [-4.51, -4.508, 12.413], [-5.183, -8.555, 14.2], [-6.738, -4.083, 14.257], [-1.608, -2.261, 14.205], [-7.928, -9.417, 14.263], [-2.602, -7.713, 14.257], [-7.449, -6.914, 14.259], [-2.234, -5.07, 14.34], [-4.752, -5.925, 14.393], [-4.18, -3.201, 14.408], [-3.695, -6.814, 16.379], [-5.265, -2.33, 16.37], [-8.32, -5.908, 16.347], [-3.177, -4.126, 16.398], [-6.259, -7.669, 16.329], [-7.794, -3.219, 16.375], [-5.792, -5.014, 16.377], [-8.857, -8.607, 16.403], [-2.679, -1.482, 16.343], [-6.548, -2.78, 18.447], [-1.926, -3.66, 18.438], [-5.02, -7.218, 18.427], [-4.482, -4.572, 18.44], [-7.551, -8.121, 18.437], [-1.401, -1.026, 18.439], [-2.418, -6.367, 18.457], [-3.938, -1.928, 18.431], [-7.027, -5.488, 18.437], [-4.764, -5.912, 20.512], [-7.836, -9.46, 20.51], [-1.68, -2.368, 20.515], [-4.196, -3.233, 20.514], [-7.277, -6.778, 20.516], [-2.657, -7.684, 20.512], [-6.785, -4.134, 20.512], [-2.17, -5.013, 20.511], [-5.247, -8.569, 20.497], [-3.7, -6.79, 22.574], [-5.261, -2.361, 22.581], [-8.323, -5.907, 22.607], [-3.193, -4.108, 22.596], [-6.273, -7.667, 22.562], [-7.792, -3.213, 22.59], [-5.769, -5.045, 22.602], [-8.853, -8.597, 22.586], [-2.684, -1.479, 22.561]]}, "structure_relaxed_in_r2scan": {"lattice_angstrom": [[-7.692, -2.664, 0.0], [-1.538, -7.993, 0.0], [-0.532, -2.337, 39.507]], "species": ["Si", "Si", "V", "V", "Si", "Si", "Si", "Si", "V", "V", "V", "Si", "Si", "Si", "Si", "Si", "Si", "V", "Si", "Si", "Si", "Si", "Si", "Si", "Si", "C", "C", "C", "C", "C", "C", "C", "Si", "Si", "Si", "Si", "Si", "Si", "Si", "C", "C", "C", "C", "C", "C", "C", "Si", "Si", "Si", "Si", "Si", "Si", "Si", "C", "C", "C", "C", "C", "C", "C", "Si", "Si", "Si", "Si", "Si", "Si", "Si", "C", "C", "C", "C", "C", "C", "C", "Si", "Si", "Si", "Si", "Si", "Si", "Si", "C", "C", "C", "C", "C", "C", "C", "Si", "Si", "Si", "Si", "Si", "Si", "Si", "C", "C", "C", "C", "C", "C", "C", "Si", "Si", "Si", "Si", "Si", "Si", "Si", "C", "C", "C", "C", "C", "C", "C", "Si", "Si", "Si", "Si", "Si", "Si", "Si", "C", "C", "C", "C", "C", "C", "C", "Si", "Si", "Si", "Si", "Si", "Si", "Si", "C", "C", "C", "C", "C", "C", "C", "Si", "Si", "Si", "Si", "Si", "V", "V", "V", "V", "Si", "Si", "Si", "Si", "V", "Si", "Si", "V", "V", "V", "Si", "Si", "Si", "Si", "Si", "Si", "Si", "Si", "Si", "V", "V", "V", "Si", "Si", "Si", "Si", "Si", "Si", "Si", "Si", "Si", "V", "V", "V", "V", "V", "V", "Si", "Si", "Si", "Si", "Si", "Si"], "cartesian_positions_angstrom": [[-4.825, -7.647, -14.872], [-4.374, -4.869, -14.847], [-6.914, -5.814, -14.839], [-2.323, -6.742, -14.796], [-1.334, -1.382, -14.787], [-1.75, -4.105, -14.766], [-7.477, -8.491, -14.74], [-6.356, -3.17, -14.723], [-3.828, -2.258, -14.769], [-4.647, -6.262, -12.933], [-1.429, -2.711, -12.761], [-5.326, -8.709, -12.724], [-2.12, -5.519, -12.704], [-6.551, -4.539, -12.667], [-4.004, -3.61, -12.699], [-7.163, -7.005, -12.719], [-2.484, -8.211, -12.693], [-7.697, -9.874, -12.503], [-4.624, -6.222, -10.492], [-1.594, -6.197, -10.415], [-6.147, -3.593, -10.397], [-6.106, -8.872, -10.394], [-7.704, -6.206, -10.4], [-3.086, -3.52, -10.4], [-1.496, -0.899, -10.361], [-7.696, -9.764, -9.878], [-4.607, -4.442, -9.759], [-6.162, -7.109, -9.759], [-1.551, -4.431, -9.764], [-3.084, -7.112, -9.747], [-3.055, -1.764, -9.737], [-7.676, -4.441, -9.714], [-7.696, -9.77, -7.903], [-4.616, -4.446, -7.88], [-6.154, -7.109, -7.878], [-3.082, -7.107, -7.87], [-1.547, -4.44, -7.87], [-3.069, -1.77, -7.85], [-7.684, -4.442, -7.843], [-7.696, -8.0, -7.264], [-4.622, -2.661, -7.266], [-9.225, -10.651, -7.251], [-3.08, -5.328, -7.246], [-6.151, -5.335, -7.24], [-4.616, -7.991, -7.236], [-1.536, -2.667, -7.234], [-7.694, -7.999, -5.358], [-6.152, -5.331, -5.348], [-4.62, -2.664, -5.359], [-4.617, -7.994, -5.346], [-3.077, -5.329, -5.352], [-1.54, -2.666, -5.344], [0.004, 0.004, -5.352], [-1.537, -4.443, -4.721], [-7.692, -4.438, -4.722], [-7.69, -9.769, -4.72], [-6.158, -7.107, -4.722], [-4.615, -4.44, -4.723], [-3.081, -1.779, -4.722], [-3.076, -7.105, -4.722], [-1.538, -4.441, -2.831], [-7.692, -4.441, -2.831], [-7.692, -9.77, -2.831], [-6.153, -7.105, -2.831], [-4.615, -4.441, -2.831], [-3.077, -1.776, -2.831], [-3.077, -7.105, -2.831], [-3.077, -3.553, -2.204], [-1.538, -0.888, -2.204], [-1.538, -6.217, -2.204], [-7.692, -6.217, -2.204], [-6.153, -3.553, -2.204], [-6.153, -8.882, -2.204], [-4.615, -6.217, -2.204], [-3.077, -3.553, -0.317], [-1.538, -0.888, -0.317], [-1.538, -6.217, -0.317], [-7.692, -6.217, -0.317], [-6.153, -3.553, -0.317], [-6.153, -8.882, -0.317], [-4.615, -6.217, -0.317], [-7.692, -7.993, 0.307], [-6.153, -5.329, 0.307], [-4.615, -2.664, 0.307], [-4.615, -7.993, 0.307], [-3.077, -5.329, 0.307], [-1.538, -2.664, 0.307], [0.0, 0.0, 0.307], [-7.692, -7.993, 2.2], [-6.153, -5.329, 2.2], [-4.615, -2.664, 2.2], [-4.615, -7.993, 2.2], [-3.077, -5.329, 2.2], [-1.538, -2.664, 2.2], [0.0, 0.0, 2.2], [-3.077, -3.553, 2.831], [-1.538, -0.888, 2.831], [-1.538, -6.217, 2.831], [-7.692, -6.217, 2.831], [-6.153, -3.553, 2.831], [-6.153, -8.882, 2.831], [-4.615, -6.217, 2.831], [-3.069, -3.555, 4.723], [-1.536, -0.89, 4.718], [-1.537, -6.22, 4.72], [-7.688, -6.216, 4.724], [-6.15, -3.552, 4.721], [-6.154, -8.886, 4.722], [-4.616, -6.221, 4.724], [-1.529, -4.446, 5.348], [-7.688, -4.436, 5.343], [-7.695, -9.77, 5.349], [-6.155, -7.114, 5.351], [-4.609, -4.443, 5.339], [-3.074, -1.775, 5.341], [-3.074, -7.11, 5.344], [-3.074, -1.771, 7.227], [-7.685, -4.44, 7.233], [-4.612, -4.448, 7.227], [-3.071, -7.107, 7.238], [-1.527, -4.454, 7.241], [-7.7, -9.767, 7.243], [-6.154, -7.112, 7.251], [-4.618, -2.661, 7.82], [-1.535, -2.669, 7.83], [-6.155, -5.332, 7.841], [-3.066, -5.336, 7.854], [-4.603, -7.989, 7.866], [-1.54, -7.995, 7.886], [-7.69, -8.006, 7.906], [-1.546, -2.66, 9.703], [-4.612, -2.694, 9.695], [-3.089, -5.32, 9.754], [-6.13, -5.348, 9.744], [-4.622, -7.99, 9.775], [-1.546, -7.999, 9.8], [-7.683, -7.999, 9.842], [-3.087, -1.778, 10.312], [-4.614, -4.44, 10.313], [-7.708, -4.454, 10.344], [-1.543, -4.414, 10.387], [-6.144, -7.113, 10.392], [-3.064, -7.1, 10.43], [-7.689, -9.811, 10.434], [-7.381, -4.871, 12.141], [-3.312, -2.073, 12.158], [-1.924, -4.072, 12.204], [-5.765, -2.378, 12.212], [-3.403, -6.801, 12.298], [-5.894, -6.759, 12.388], [-4.559, -4.524, 12.444], [-5.025, -8.595, 14.216], [-6.584, -4.066, 14.273], [-1.483, -2.313, 14.104], [-7.815, -9.451, 14.268], [-2.509, -7.749, 14.276], [-7.363, -6.976, 14.272], [-2.16, -5.125, 14.335], [-4.645, -5.987, 14.408], [-4.042, -3.241, 14.407], [-3.58, -6.868, 16.4], [-5.182, -2.373, 16.363], [-8.233, -5.953, 16.34], [-3.061, -4.15, 16.41], [-6.158, -7.719, 16.343], [-7.688, -3.242, 16.399], [-5.693, -5.056, 16.386], [-8.767, -8.664, 16.42], [-2.566, -1.552, 16.332], [-6.453, -2.817, 18.472], [-1.826, -3.693, 18.464], [-4.93, -7.253, 18.451], [-4.378, -4.617, 18.46], [-7.445, -8.162, 18.453], [-1.307, -1.061, 18.468], [-2.303, -6.413, 18.485], [-3.823, -1.973, 18.44], [-6.91, -5.547, 18.451], [-4.668, -5.958, 20.55], [-7.745, -9.505, 20.544], [-1.581, -2.425, 20.554], [-4.077, -3.261, 20.543], [-7.151, -6.818, 20.549], [-2.537, -7.716, 20.552], [-6.68, -4.177, 20.54], [-2.071, -5.06, 20.546], [-5.128, -8.61, 20.524], [-3.588, -6.826, 22.633], [-5.165, -2.406, 22.631], [-8.205, -5.949, 22.659], [-3.091, -4.147, 22.631], [-6.144, -7.695, 22.605], [-7.675, -3.254, 22.644], [-5.678, -5.083, 22.649], [-8.753, -8.647, 22.627], [-2.568, -1.533, 22.607]]}}, {"contact_face": "(0001)", "contact_strains_percent": [3.7, 3.7], "area_angstrom2": 57.4, "formula": "C63Si111V23", "electron_barrier_eV": 1.17, "hole_barrier_eV": 1.74, "interface_energy_J_per_m2": 2.48, "rough_electron_barrier_at_the_opposite_face_eV": 1.14, "k_mesh": [4, 4, 1], "largest_force_eV_per_angstrom": 0.106, "relaxation_settled": true, "thickest_mixed_layer_angstrom": 0.0, "contact_atoms": 71, "contact_atoms_over_3.6_angstrom_from_the_semiconductors": 54, "structure_from_the_learned_potential": {"lattice_angstrom": [[6.153, 5.329, 0.0], [-7.692, 2.664, 0.0], [3.887, -0.498, 39.488]], "species": ["Si", "Si", "V", "Si", "V", "Si", "Si", "Si", "V", "V", "V", "Si", "Si", "Si", "Si", "Si", "Si", "V", "Si", "Si", "Si", "Si", "Si", "Si", "Si", "C", "C", "C", "C", "C", "C", "C", "Si", "Si", "Si", "Si", "Si", "Si", "Si", "C", "C", "C", "C", "C", "C", "C", "Si", "Si", "Si", "Si", "Si", "Si", "Si", "C", "C", "C", "C", "C", "C", "C", "Si", "Si", "Si", "Si", "Si", "Si", "Si", "C", "C", "C", "C", "C", "C", "C", "Si", "Si", "Si", "Si", "Si", "Si", "Si", "C", "C", "C", "C", "C", "C", "C", "Si", "Si", "Si", "Si", "Si", "Si", "Si", "C", "C", "C", "C", "C", "C", "C", "Si", "Si", "Si", "Si", "Si", "Si", "Si", "C", "C", "C", "C", "C", "C", "C", "Si", "Si", "Si", "Si", "Si", "Si", "Si", "C", "C", "C", "C", "C", "C", "C", "Si", "Si", "Si", "Si", "Si", "Si", "Si", "C", "C", "C", "C", "C", "C", "C", "V", "Si", "Si", "Si", "Si", "Si", "Si", "V", "V", "Si", "Si", "Si", "Si", "V", "V", "Si", "Si", "Si", "Si", "Si", "V", "V", "V", "Si", "Si", "Si", "Si", "Si", "Si", "Si", "Si", "Si", "V", "V", "V", "Si", "Si", "Si", "V", "V", "V", "Si", "Si", "Si", "Si", "Si", "Si", "V", "V", "V", "Si", "Si", "Si"], "cartesian_positions_angstrom": [[0.255, 0.41, -14.856], [-0.314, 3.166, -14.85], [2.27, 2.245, -14.809], [-2.84, 3.984, -14.767], [-2.337, 1.317, -14.804], [4.286, 4.005, -14.771], [-4.915, 2.213, -14.743], [1.8, 4.911, -14.738], [-0.796, 5.785, -14.76], [-0.016, 1.78, -12.941], [-3.14, 5.323, -12.759], [-0.943, 7.229, -12.717], [-2.546, 2.57, -12.704], [-5.145, 3.655, -12.707], [1.887, 3.556, -12.696], [4.186, 5.287, -12.696], [-0.642, 4.4, -12.698], [1.523, 6.223, -12.585], [-0.002, 1.775, -10.465], [-3.025, 1.799, -10.407], [1.537, 4.39, -10.404], [-0.044, 7.123, -10.401], [-4.596, 4.439, -10.391], [-1.542, 4.486, -10.381], [4.588, 4.421, -10.373], [1.542, 6.215, -9.904], [-6.153, 3.556, -9.761], [-0.01, 3.554, -9.76], [-3.061, 3.563, -9.752], [-1.531, 0.88, -9.75], [3.069, 3.542, -9.729], [-1.553, 6.236, -9.724], [1.54, 6.218, -7.914], [-6.155, 3.556, -7.876], [-0.003, 3.552, -7.876], [-1.534, 0.889, -7.869], [-3.068, 3.555, -7.863], [3.071, 3.549, -7.849], [-1.542, 6.227, -7.845], [-4.613, 2.658, -7.27], [0.009, 5.335, -7.265], [3.069, 5.335, -7.262], [-1.535, 2.666, -7.244], [1.533, 2.662, -7.243], [0.001, 0.007, -7.237], [-3.077, 5.329, -7.235], [-4.614, 2.661, -5.359], [-3.076, 5.329, -5.344], [-1.536, 2.666, -5.35], [0.007, 5.331, -5.356], [0.001, 0.003, -5.346], [1.538, 2.664, -5.35], [3.074, 5.334, -5.355], [-6.15, 3.552, -4.721], [3.076, 3.556, -4.722], [-3.078, 3.55, -4.722], [-1.534, 6.217, -4.722], [-1.539, 0.889, -4.721], [0.001, 3.555, -4.722], [1.539, 6.218, -4.721], [-6.153, 3.553, -2.831], [3.077, 3.553, -2.831], [-3.077, 3.553, -2.831], [-1.538, 6.217, -2.831], [-1.538, 0.888, -2.831], [0.0, 3.553, -2.831], [1.538, 6.217, -2.831], [0.0, 1.776, -2.204], [1.538, 4.441, -2.204], [-4.615, 4.441, -2.204], [4.615, 4.441, -2.204], [-3.077, 1.776, -2.204], [-1.538, 4.441, -2.204], [0.0, 7.105, -2.204], [0.0, 1.776, -0.317], [1.538, 4.441, -0.317], [-4.615, 4.441, -0.317], [4.615, 4.441, -0.317], [-3.077, 1.776, -0.317], [-1.538, 4.441, -0.317], [0.0, 7.105, -0.317], [-4.615, 2.664, 0.307], [-3.077, 5.329, 0.307], [-1.538, 2.664, 0.307], [0.0, 5.329, 0.307], [0.0, 0.0, 0.307], [1.538, 2.664, 0.307], [3.077, 5.329, 0.307], [-4.615, 2.664, 2.2], [-3.077, 5.329, 2.2], [-1.538, 2.664, 2.2], [0.0, 5.329, 2.2], [0.0, 0.0, 2.2], [1.538, 2.664, 2.2], [3.077, 5.329, 2.2], [0.0, 1.776, 2.831], [1.538, 4.441, 2.831], [-4.615, 4.441, 2.831], [4.615, 4.441, 2.831], [-3.077, 1.776, 2.831], [-1.538, 4.441, 2.831], [0.0, 7.105, 2.831], [-0.002, 1.773, 4.718], [1.54, 4.438, 4.717], [-4.617, 4.44, 4.719], [4.615, 4.44, 4.717], [-3.077, 1.774, 4.718], [-1.538, 4.44, 4.712], [0.002, 7.102, 4.72], [-6.156, 3.55, 5.348], [3.079, 3.553, 5.354], [-3.076, 3.554, 5.342], [-1.54, 6.214, 5.345], [-1.542, 0.884, 5.353], [-0.001, 3.552, 5.34], [1.542, 6.211, 5.353], [-0.0, 3.555, 7.219], [-3.076, 3.551, 7.224], [-1.545, 6.214, 7.227], [-6.156, 3.548, 7.235], [1.547, 6.208, 7.242], [-1.545, 0.877, 7.242], [3.079, 3.557, 7.244], [-4.604, 2.658, 7.842], [1.535, 2.673, 7.844], [-1.535, 2.664, 7.849], [-0.01, 5.331, 7.856], [-1.547, 7.979, 7.859], [-3.076, 5.321, 7.876], [3.08, 5.321, 7.918], [-1.529, 2.66, 9.726], [-4.637, 2.66, 9.723], [1.542, 2.641, 9.728], [-0.002, 5.336, 9.74], [0.011, 0.009, 9.755], [-3.09, 5.32, 9.774], [3.086, 5.321, 9.849], [-6.149, 3.546, 10.309], [1.516, 6.202, 10.37], [-0.004, 3.584, 10.375], [-3.058, 3.535, 10.391], [-1.516, 0.918, 10.404], [3.089, 3.519, 10.426], [-1.566, 6.191, 10.438], [-1.552, 4.318, 12.192], [-3.641, 3.104, 12.212], [1.199, 6.452, 12.233], [0.499, 3.166, 12.235], [-1.088, 1.332, 12.226], [2.903, 2.966, 12.262], [-1.293, 6.834, 12.281], [-6.138, 3.54, 12.462], [0.831, 4.882, 14.261], [-3.298, 1.264, 14.262], [3.399, 4.109, 14.266], [-1.795, 5.661, 14.282], [-1.334, 3.006, 14.306], [-0.756, 0.35, 14.362], [-3.849, 4.031, 14.369], [-5.905, 2.149, 14.433], [1.294, 2.213, 14.447], [-0.486, 5.302, 16.365], [-5.109, 4.415, 16.446], [-2.059, 0.879, 16.408], [-3.058, 6.165, 16.386], [-0.017, 2.63, 16.413], [-4.589, 1.733, 16.419], [-2.546, 3.485, 16.407], [-7.181, 2.607, 16.442], [2.066, 4.371, 16.372], [-4.111, 5.312, 18.481], [-1.044, 1.734, 18.48], [0.494, 6.177, 18.47], [1.064, 3.506, 18.47], [-3.551, 2.611, 18.486], [-2.023, 7.042, 18.483], [-1.526, 4.4, 18.472], [-6.145, 3.51, 18.49], [3.083, 5.279, 18.475], [-1.286, 3.044, 20.548], [-5.904, 2.157, 20.549], [3.318, 3.938, 20.56], [0.78, 4.838, 20.548], [-3.834, 3.954, 20.541], [-0.758, 0.399, 20.553], [-1.762, 5.743, 20.55], [1.308, 2.202, 20.552], [-3.298, 1.3, 20.555], [-0.5, 5.312, 22.619], [-5.124, 4.406, 22.607], [-2.036, 0.87, 22.641], [-3.058, 6.183, 22.624], [0.01, 2.616, 22.636], [-4.611, 1.718, 22.622], [-2.542, 3.495, 22.603], [-7.172, 2.58, 22.625], [2.058, 4.372, 22.641]]}, "structure_relaxed_in_r2scan": {"lattice_angstrom": [[6.153, 5.329, 0.0], [-7.692, 2.664, 0.0], [3.845, -0.394, 39.556]], "species": ["Si", "Si", "V", "Si", "V", "Si", "Si", "Si", "V", "V", "V", "Si", "Si", "Si", "Si", "Si", "Si", "V", "Si", "Si", "Si", "Si", "Si", "Si", "Si", "C", "C", "C", "C", "C", "C", "C", "Si", "Si", "Si", "Si", "Si", "Si", "Si", "C", "C", "C", "C", "C", "C", "C", "Si", "Si", "Si", "Si", "Si", "Si", "Si", "C", "C", "C", "C", "C", "C", "C", "Si", "Si", "Si", "Si", "Si", "Si", "Si", "C", "C", "C", "C", "C", "C", "C", "Si", "Si", "Si", "Si", "Si", "Si", "Si", "C", "C", "C", "C", "C", "C", "C", "Si", "Si", "Si", "Si", "Si", "Si", "Si", "C", "C", "C", "C", "C", "C", "C", "Si", "Si", "Si", "Si", "Si", "Si", "Si", "C", "C", "C", "C", "C", "C", "C", "Si", "Si", "Si", "Si", "Si", "Si", "Si", "C", "C", "C", "C", "C", "C", "C", "Si", "Si", "Si", "Si", "Si", "Si", "Si", "C", "C", "C", "C", "C", "C", "C", "V", "Si", "Si", "Si", "Si", "Si", "Si", "V", "V", "Si", "Si", "Si", "Si", "V", "V", "Si", "Si", "Si", "Si", "Si", "V", "V", "V", "Si", "Si", "Si", "Si", "Si", "Si", "Si", "Si", "Si", "V", "V", "V", "Si", "Si", "Si", "V", "V", "V", "Si", "Si", "Si", "Si", "Si", "Si", "V", "V", "V", "Si", "Si", "Si"], "cartesian_positions_angstrom": [[0.271, 0.35, -14.875], [-0.32, 3.071, -14.855], [2.292, 2.144, -14.857], [-2.806, 3.87, -14.798], [-2.305, 1.202, -14.794], [4.309, 3.9, -14.774], [-4.911, 2.107, -14.762], [1.813, 4.798, -14.732], [-0.797, 5.707, -14.75], [0.024, 1.72, -12.927], [-3.194, 5.152, -12.781], [-0.859, 7.236, -12.709], [-2.53, 2.483, -12.711], [-5.131, 3.567, -12.75], [1.953, 3.39, -12.664], [4.071, 5.124, -12.666], [-0.614, 4.321, -12.673], [1.531, 6.112, -12.528], [-0.002, 1.799, -10.486], [-3.027, 1.814, -10.411], [1.526, 4.419, -10.406], [-0.052, 7.129, -10.395], [-4.604, 4.478, -10.414], [-1.524, 4.495, -10.387], [4.569, 4.476, -10.357], [1.537, 6.242, -9.871], [-6.143, 3.57, -9.774], [-0.006, 3.572, -9.744], [-3.066, 3.584, -9.765], [-1.535, 0.913, -9.724], [3.06, 3.578, -9.723], [-1.568, 6.253, -9.735], [1.54, 6.233, -7.904], [-6.152, 3.566, -7.886], [-0.0, 3.566, -7.874], [-1.538, 0.909, -7.859], [-3.073, 3.572, -7.869], [3.067, 3.57, -7.849], [-1.55, 6.242, -7.852], [-4.613, 2.673, -7.262], [0.004, 5.35, -7.261], [3.067, 5.35, -7.246], [-1.539, 2.686, -7.238], [1.534, 2.673, -7.24], [0.001, 0.02, -7.237], [-3.082, 5.344, -7.234], [-4.615, 2.67, -5.358], [-3.079, 5.337, -5.345], [-1.54, 2.676, -5.349], [0.003, 5.341, -5.357], [-0.0, 0.011, -5.349], [1.536, 2.67, -5.35], [3.07, 5.341, -5.35], [-6.152, 3.558, -4.718], [3.074, 3.562, -4.719], [-3.08, 3.56, -4.718], [-1.538, 6.224, -4.72], [-1.54, 0.897, -4.719], [-0.0, 3.563, -4.72], [1.536, 6.226, -4.718], [-6.153, 3.553, -2.831], [3.077, 3.553, -2.831], [-3.077, 3.553, -2.831], [-1.538, 6.217, -2.831], [-1.538, 0.888, -2.831], [0.0, 3.553, -2.831], [1.538, 6.217, -2.831], [0.0, 1.776, -2.204], [1.538, 4.441, -2.204], [-4.615, 4.441, -2.204], [4.615, 4.441, -2.204], [-3.077, 1.776, -2.204], [-1.538, 4.441, -2.204], [0.0, 7.105, -2.204], [0.0, 1.776, -0.317], [1.538, 4.441, -0.317], [-4.615, 4.441, -0.317], [4.615, 4.441, -0.317], [-3.077, 1.776, -0.317], [-1.538, 4.441, -0.317], [0.0, 7.105, -0.317], [-4.615, 2.664, 0.307], [-3.077, 5.329, 0.307], [-1.538, 2.664, 0.307], [0.0, 5.329, 0.307], [0.0, 0.0, 0.307], [1.538, 2.664, 0.307], [3.077, 5.329, 0.307], [-4.615, 2.664, 2.2], [-3.077, 5.329, 2.2], [-1.538, 2.664, 2.2], [0.0, 5.329, 2.2], [0.0, 0.0, 2.2], [1.538, 2.664, 2.2], [3.077, 5.329, 2.2], [0.0, 1.776, 2.831], [1.538, 4.441, 2.831], [-4.615, 4.441, 2.831], [4.615, 4.441, 2.831], [-3.077, 1.776, 2.831], [-1.538, 4.441, 2.831], [0.0, 7.105, 2.831], [0.002, 1.774, 4.721], [1.544, 4.44, 4.719], [-4.613, 4.442, 4.722], [4.618, 4.441, 4.718], [-3.074, 1.774, 4.719], [-1.535, 4.441, 4.714], [0.005, 7.103, 4.722], [-6.151, 3.552, 5.348], [3.082, 3.556, 5.352], [-3.071, 3.553, 5.339], [-1.536, 6.215, 5.34], [-1.539, 0.886, 5.351], [0.004, 3.553, 5.339], [1.547, 6.212, 5.35], [0.009, 3.558, 7.222], [-3.068, 3.55, 7.222], [-1.539, 6.215, 7.224], [-6.148, 3.55, 7.24], [1.556, 6.211, 7.244], [-1.539, 0.877, 7.244], [3.085, 3.56, 7.245], [-4.594, 2.658, 7.84], [1.543, 2.677, 7.846], [-1.525, 2.666, 7.844], [-0.0, 5.336, 7.848], [-1.543, 7.979, 7.851], [-3.07, 5.32, 7.86], [3.088, 5.324, 7.918], [-1.514, 2.656, 9.724], [-4.629, 2.665, 9.728], [1.556, 2.639, 9.736], [0.016, 5.34, 9.732], [0.025, 0.015, 9.75], [-3.078, 5.322, 9.752], [3.097, 5.324, 9.86], [-6.14, 3.548, 10.293], [1.525, 6.206, 10.382], [0.011, 3.589, 10.379], [-3.042, 3.54, 10.386], [-1.501, 0.922, 10.414], [3.11, 3.518, 10.424], [-1.556, 6.193, 10.413], [-1.521, 4.347, 12.134], [-3.624, 3.103, 12.218], [1.174, 6.48, 12.243], [0.548, 3.186, 12.264], [-1.024, 1.337, 12.223], [2.989, 2.912, 12.245], [-1.313, 6.824, 12.272], [-6.146, 3.547, 12.463], [0.787, 4.864, 14.266], [-3.336, 1.268, 14.256], [3.339, 4.123, 14.248], [-1.802, 5.686, 14.292], [-1.394, 2.992, 14.277], [-0.758, 0.346, 14.381], [-3.87, 4.053, 14.385], [-5.942, 2.162, 14.445], [1.286, 2.219, 14.462], [-0.521, 5.308, 16.377], [-5.143, 4.443, 16.463], [-2.102, 0.894, 16.421], [-3.103, 6.164, 16.383], [-0.056, 2.622, 16.434], [-4.611, 1.736, 16.444], [-2.567, 3.466, 16.414], [-7.204, 2.584, 16.456], [2.044, 4.357, 16.376], [-4.148, 5.311, 18.512], [-1.087, 1.728, 18.505], [0.454, 6.173, 18.494], [1.049, 3.513, 18.49], [-3.569, 2.623, 18.51], [-2.046, 7.039, 18.505], [-1.546, 4.397, 18.48], [-6.178, 3.512, 18.504], [3.047, 5.281, 18.498], [-1.325, 3.043, 20.576], [-5.949, 2.154, 20.584], [3.276, 3.934, 20.598], [0.754, 4.844, 20.591], [-3.864, 3.953, 20.591], [-0.787, 0.397, 20.59], [-1.78, 5.746, 20.583], [1.294, 2.209, 20.584], [-3.311, 1.311, 20.59], [-0.526, 5.336, 22.664], [-5.163, 4.427, 22.665], [-2.064, 0.882, 22.693], [-3.085, 6.188, 22.668], [-0.019, 2.616, 22.67], [-4.636, 1.721, 22.669], [-2.562, 3.478, 22.646], [-7.201, 2.568, 22.684], [2.037, 4.373, 22.692]]}}], "notes_on_the_results": {"notes": ["the search could add or remove atoms at the chemical potentials given, as if from a reservoir, and the interface energy includes what that gained; had the two crystals been their only source, with pure elements left over, the same cells would give 2.54 J/m², or less if those elements reacted in turn"]}, "run_times": ["structure search with the learned potential PET-MAD, 3 runs (196 to 255 atoms): 1,023 to 1,455 s each on 16 vCPUs (AMD EPYC).", "r²SCAN relaxation in our DFT code, 3 runs (196 to 255 atoms): 162 to 546 s each on 16 vCPUs (AMD EPYC, Intel Xeon).", "r²SCAN single point in our DFT code (255 atoms): 1,520 s on 16 vCPUs (AMD EPYC).", "r²SCAN single point in our DFT code, 2 runs (196 to 197 atoms): 166 to 411 s each on 16 vCPUs (AMD EPYC, Intel Xeon)."]}